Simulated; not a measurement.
{"formula": "NpCu2Ge2", "space_group": "I4/mmm", "property": "electric field gradients and quadrupole couplings", "method": {"name": "r²SCAN", "program": "dft", "known_error": "In our tests on 74 crystals, none a known magnet or with a U, 83 quadrupole couplings lay typically 10% from the measured ones, but small ones can be far off, and in four salts with nearly degenerate d orbitals Fe's Mössbauer splittings were mostly 1.6 to 3 times too large."}, "notes": ["The gradients are for atoms at rest. Vzz is the tensor's principal value of largest size. A coupling is the size of eQVzz/h, for the isotope's tabulated quadrupole moment Q (Stone, IAEA, INDC(NDS)-0833, 2021).", "Spin–orbit coupling is left out, which can move the gradients at and beside Np. In our tests it moved some heavy elements' by next to nothing, and Bi's in Bi₂Se₃ by over half.", "The gradients are those of the magnetic state, whose order, uneven filling of the orbitals or slight distortion can give a site a gradient or an asymmetry that the structure's symmetry forbids. Where it makes a site's atoms differ, the largest is given. An NQR line leaves out the hyperfine field of that order, which would split it.", "The remaining notes are on the crystal's structure and ground state.", "A partly filled 5f shell has several states in r²SCAN, and a calculation can end in one that is up to 0.1 eV per atom above the lowest, with another gap and another ranking of the magnetic orders. In our tests, r²SCAN's volumes for metals with moments on uranium, plutonium or americium ran from 6% too small to 15% too large.", "The ground state's moments on neptunium are the spins alone, without the orbital moments that spin–orbit coupling brings. The real moments on neptunium, and their order, may be quite different, and in many such metals they vanish.", "DFT can miss strong correlation in the 5f bands of neptunium, so the real states at the Fermi level may be quite different.", "r²SCAN can give a metal moments that are too large, or that the real one lacks, and can choose the wrong order."], "caution": "Some of these results are doubtful; see the notes after them.", "structure": {"cell": {"a": 4.09, "c": 10.265}, "sites": [["Np", "2a", 0, 0, 0], ["Cu", "4d", 0, 0.5, 0.25], ["Ge", "4e", 0, 0, 0.3784]], "relaxed_in": "r²SCAN", "starting_structure": "a calculated one from the Materials Project"}, "values": {"sites": {"Np": {"Vzz_1e21_V_per_m2": null}, "Cu": {"Vzz_1e21_V_per_m2": -1.36, "asymmetry": 0.1, "Vzz_axis": "along c", "isotope": "63Cu", "quadrupole_coupling_size_MHz": 7.21, "highest_NQR_line_MHz": 3.61}, "Ge": {"Vzz_1e21_V_per_m2": 7.78, "asymmetry": 0.0, "isotope": "73Ge", "quadrupole_coupling_size_MHz": 36.9, "highest_NQR_line_MHz": 6.14}}}, "ground_state": {"method": "r²SCAN", "program": "dft", "energy_above_hull_meV_per_atom": 0, "magnetic_order": "antiferromagnetic"}, "notes_on_the_results": {"notes": ["In 10²¹ V/m², Vzz comes out as +7.6 (asymmetry 0.23) at Np. That isn't given as a value, since the f shell may be partly filled, and this calculation can't be relied on for which of its orbitals are filled.", "By Löwdin's projections, Cu's d orbitals hold 9.70 electrons, and dxy + dx²−y² − (dxz + dyz)/2 − dz² is +0.03, with z along the axis of Vzz. These counts move charge from anions to cations, so they compare only between sites with like neighbours, and to about 0.03 electron. A positive imbalance makes Vzz more positive, but uneven p orbitals, which aren't counted, often outweigh it.", "At Ge, a coarser mesh of k-points may change the gradient by up to a quarter, or by 0.04 × 10²¹ V/m² where it is small.", "The remaining notes are on the crystal's structure and ground state.", "In its magnetic order, a distortion shifts atoms by up to 0.02 Å, which is averaged out in the structure that is given."]}, "run_times": {"this_property": ["r²SCAN single point with electric field gradients, 2 runs (10 atoms, spin-polarised): 2.2 min (1,152 k-points) and 3.7 min (2,304 k-points) on 16 vCPUs (AMD EPYC).", "r²SCAN single point (10 atoms, 525 k-points, spin-polarised): 99 s on 16 vCPUs (AMD EPYC).", "Together these used 2.0 vCPU-hours."]}}